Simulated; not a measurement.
{"material": "amorphous Si₇₄Al₁₈Zr₈ oxynitride with 74% N", "family": "silicate glasses and oxynitrides", "design": {"base": "Si", "second": "Zr", "second_percent": 8, "third": "Al", "third_percent": 18, "fourth": null, "fourth_percent": 0, "nitrogen": 74}, "nominal_atomic_percent": {"Al": 7.52, "N": 43.09, "O": 15.14, "Si": 30.91, "Zr": 3.34}, "method": "One cell of this glass, which learned potentials quenched from the melt and DFT then relaxed. One cell's values scatter about the glass's. Springs kept the hot anions from pairing. So fast a quench leaves more disorder than a real glass has, and the composition may really crystallise or unmix. VASP then calculated the cells in r²SCAN+rVV10 at one k-point, without spin. A cell counts as relaxed if no force is over 0.15 eV/Å. A learned potential proposes how the ions follow a strain or a field, and directions in which it slides are pinned. That can leave one cell's modulus a fifth too high. The moduli are Voigt's averages, an upper bound. Neighbours are counted within 1.32 times the cation's usual distance to its three nearest anions, and their means are over the cations. The mean bond length averages each kind of bond's median. The formation energy is from the elements' crystals and molecules, whose runs had their own cutoff and k-meshes, with no correction. The electrons' responses are plain r²SCAN's. The spectrum is of independent electrons on a finer mesh, with the empty bands raised by HSE06's shift. Tauc's line is fitted where α is 30,000 to 200,000 per cm, and no gap is given where it ends well below the cells' lowest transitions. The index is at 633 nm, from ε∞ in a finite field, with that spectrum's dispersion.", "check_against_measurements": {"summary": "Against measurements on dense films and bulk glasses of oxides and oxynitrides, this method's mean error, and its root-mean-square error in a change, were: density 1% low and 5% (45 cases); Young's modulus 18% low and 21% (29 cases); index 1% high and 3% (34 cases); dielectric constant κ 3% low and 37% (76 cases); Tauc gap 13% low and 23% (31 cases, and 1 with no value). Over amorphous materials of all sorts, they were 1% high and 2% for 50 bond lengths, and 1% high and 13% for 53 coordination numbers. No formation energy or thermal conductivity was compared.", "properties": {"density": {"bar": "met", "least_change_taken_as_resolved": "12%"}, "Young's modulus": {"bar": "missed, with an error in a change of 21% (23% among films), against a bar of 11% and 64% for predicting no change", "least_change_taken_as_resolved": "26%"}, "refractive index": {"bar": "missed, with an error in a change of 4.1% among films, against a bar of 3.5% and 19% for predicting no change", "least_change_taken_as_resolved": "7%"}, "dielectric constant κ": {"bar": "missed, with an error in a change of 37% (45% among films), against a bar of 15% and 90% for predicting no change", "least_change_taken_as_resolved": "45%"}, "Tauc gap": {"bar": "missed, with an error in a change of 23%, against a bar of 9% and 39% for predicting no change", "least_change_taken_as_resolved": "26%"}, "mean bond length": {"bar": "missed, with an error in a change of 2.7% among films, against a bar of 2% and 22% for predicting no change", "least_change_taken_as_resolved": "4%"}, "mean coordination number": {"bar": "missed, with an error in a change of 13% (15% among films), against a bar of 10% and 69% for predicting no change", "least_change_taken_as_resolved": "17%"}}}, "atoms_in_the_cell": {"Al": 7, "N": 45, "O": 15, "Si": 32, "Zr": 4}, "density_g_per_cm3": 3.238, "youngs_modulus_gpa": 205.173, "mean_coordination": 4.233, "mean_bond_length_angstrom": 1.811, "formation_energy_ev_per_atom": -1.593, "static_dielectric_constant": 9.796, "refractive_index": 2.005, "tauc_gap_ev": 3.743, "bulk_modulus_gpa": 148.208, "shear_modulus_gpa": 80.823, "electronic_dielectric_constant": 3.893, "hse06_gap_between_levels_at_gamma_ev": 4.111, "failures": [], "structure_from_the_learned_potential": {"cubic_cell_side_angstrom": 10.62, "positions_angstrom": {"Al": [[9.038, 3.221, 7.07], [4.162, 4.212, 9.965], [5.298, 3.154, 4.631], [6.175, 6.721, 5.889], [8.383, 1.575, 4.629], [7.686, 6.365, 2.922], [3.457, 0.466, 6.155]], "N": [[7.526, 2.216, 7.504], [8.486, 4.997, 7.163], [9.414, 1.996, 3.172], [9.723, 0.642, 5.502], [9.048, 3.489, 5.159], [8.682, 7.911, 3.632], [1.673, 8.995, 8.55], [7.173, 6.209, 10.109], [1.674, 7.102, 10.118], [4.813, 1.036, 7.304], [2.531, 0.945, 1.904], [6.362, 1.067, 9.888], [6.072, 8.228, 4.827], [3.551, 2.094, 4.728], [2.166, 4.31, 9.86], [0.688, 5.956, 7.881], [6.492, 1.686, 4.955], [1.098, 7.821, 3.585], [9.598, 7.635, 8.789], [10.449, 3.348, 8.4], [5.042, 7.632, 10.133], [10.207, 2.6, 0.671], [4.527, 5.989, 5.962], [2.579, 4.767, 4.349], [6.682, 7.094, 7.639], [2.399, 8.923, 1.57], [10.125, 6.091, 5.17], [1.649, 0.533, 6.651], [0.183, 8.495, 5.777], [3.215, 3.389, 2.089], [3.7, 7.35, 3.602], [0.322, 4.244, 2.766], [5.217, 1.9, 2.598], [1.299, 10.425, 4.019], [0.968, 2.611, 4.909], [5.384, 3.579, 6.37], [5.481, 4.339, 0.703], [1.057, 1.046, 9.409], [8.839, 1.126, 9.578], [8.264, 4.856, 1.74], [3.345, 9.336, 5.414], [2.203, 5.91, 1.736], [4.745, 5.222, 8.606], [7.527, 9.072, 10.456], [2.631, 3.952, 7.005]], "O": [[8.142, 0.665, 1.403], [5.491, 4.392, 3.425], [4.114, 2.501, 9.74], [2.109, 6.92, 5.827], [7.722, 3.661, 9.894], [7.429, 10.402, 3.729], [5.985, 9.652, 8.281], [4.875, 10.132, 3.462], [10.016, 10.107, 7.832], [10.477, 5.257, 0.254], [6.61, 7.293, 1.912], [8.207, 9.17, 6.067], [0.053, 10.602, 1.597], [3.801, 10.571, 9.722], [7.427, 5.814, 4.728]], "Si": [[10.296, 3.192, 3.965], [7.558, 8.907, 4.463], [1.725, 8.966, 4.864], [4.331, 4.683, 7.056], [0.686, 7.628, 8.88], [5.174, 0.326, 8.842], [9.862, 4.185, 1.392], [10.3, 2.035, 9.627], [2.059, 4.544, 2.74], [4.984, 3.616, 2.106], [1.518, 5.627, 0.184], [0.601, 6.684, 6.343], [8.719, 5.15, 5.527], [5.766, 6.514, 8.969], [9.72, 9.797, 6.283], [6.041, 2.056, 6.692], [5.995, 0.684, 3.592], [1.388, 4.311, 8.233], [9.644, 1.256, 1.702], [10.193, 7.569, 4.253], [6.595, 7.725, 0.361], [2.424, 3.357, 5.364], [4.525, 8.739, 4.326], [7.699, 0.129, 10.556], [3.468, 1.842, 2.939], [7.102, 4.731, 0.423], [7.501, 2.133, 9.189], [1.519, 10.276, 2.287], [0.774, 0.941, 5.229], [2.356, 7.483, 2.48], [3.303, 6.237, 4.884], [1.032, 10.509, 8.134]], "Zr": [[2.567, 1.82, 10.605], [3.14, 8.63, 10.197], [7.723, 8.706, 8.277], [9.087, 5.66, 8.906]]}}, "structure_relaxed_by_dft": {"cubic_cell_side_angstrom": 10.601, "positions_angstrom": {"Al": [[9.009, 3.227, 7.078], [4.153, 4.204, 9.949], [5.289, 3.145, 4.62], [6.167, 6.712, 5.881], [8.369, 1.577, 4.621], [7.655, 6.347, 2.922], [3.453, 0.474, 6.136]], "N": [[7.507, 2.216, 7.509], [8.456, 4.999, 7.164], [9.395, 2.008, 3.165], [9.698, 0.636, 5.484], [9.028, 3.48, 5.162], [8.667, 7.887, 3.61], [1.668, 8.985, 8.528], [7.157, 6.209, 10.092], [1.684, 7.081, 10.08], [4.798, 1.036, 7.29], [2.519, 0.94, 1.897], [6.336, 1.068, 9.89], [6.066, 8.217, 4.814], [3.554, 2.081, 4.718], [2.168, 4.288, 9.844], [0.674, 5.926, 7.873], [6.479, 1.679, 4.945], [1.095, 7.802, 3.574], [9.579, 7.618, 8.776], [10.429, 3.338, 8.385], [5.031, 7.626, 10.117], [10.184, 2.602, 0.675], [4.522, 5.982, 5.955], [2.579, 4.753, 4.343], [6.664, 7.093, 7.619], [2.39, 8.906, 1.556], [10.103, 6.071, 5.163], [1.64, 0.531, 6.628], [0.179, 8.473, 5.765], [3.218, 3.378, 2.083], [3.692, 7.338, 3.597], [0.321, 4.253, 2.765], [5.217, 1.889, 2.581], [1.292, 10.399, 4.002], [0.973, 2.605, 4.884], [5.381, 3.576, 6.356], [5.474, 4.335, 0.693], [1.055, 1.042, 9.389], [8.819, 1.115, 9.57], [8.249, 4.858, 1.742], [3.345, 9.322, 5.402], [2.214, 5.898, 1.725], [4.73, 5.219, 8.594], [7.518, 9.054, 10.453], [2.629, 3.937, 6.993]], "O": [[8.101, 0.685, 1.415], [5.499, 4.381, 3.418], [4.129, 2.499, 9.696], [2.107, 6.907, 5.826], [7.723, 3.662, 9.879], [7.429, 10.385, 3.732], [5.974, 9.645, 8.283], [4.875, 10.106, 3.435], [9.986, 10.086, 7.816], [10.463, 5.247, 0.245], [6.569, 7.274, 1.923], [8.194, 9.134, 6.052], [0.037, 10.58, 1.58], [3.769, 10.567, 9.706], [7.407, 5.804, 4.725]], "Si": [[10.275, 3.2, 3.963], [7.552, 8.883, 4.444], [1.727, 8.946, 4.858], [4.327, 4.677, 7.045], [0.683, 7.626, 8.864], [5.154, 0.342, 8.832], [9.842, 4.182, 1.394], [10.278, 2.028, 9.615], [2.063, 4.535, 2.734], [4.985, 3.608, 2.094], [1.526, 5.611, 0.176], [0.597, 6.662, 6.338], [8.696, 5.138, 5.528], [5.753, 6.509, 8.949], [9.703, 9.777, 6.263], [6.031, 2.052, 6.686], [5.994, 0.68, 3.574], [1.39, 4.286, 8.223], [9.614, 1.26, 1.7], [10.175, 7.547, 4.239], [6.578, 7.719, 0.373], [2.425, 3.343, 5.353], [4.521, 8.72, 4.314], [7.678, 0.128, 10.55], [3.465, 1.825, 2.931], [7.094, 4.737, 0.423], [7.477, 2.126, 9.194], [1.506, 10.251, 2.271], [0.764, 0.936, 5.202], [2.353, 7.469, 2.471], [3.299, 6.224, 4.879], [1.024, 10.496, 8.113]], "Zr": [[2.586, 1.79, 10.567], [3.134, 8.608, 10.171], [7.71, 8.694, 8.258], [9.096, 5.643, 8.899]]}}, "run_times": ["melt and quench on the learned potential PET-MAD-S 1.6 (with VASP's single points, to correct its pressure), 6 runs (98 to 103 atoms): 4,735 to 6,221 s each on 4 vCPUs (AMD EPYC).", "r²SCAN+rVV10 relaxation in VASP, 6 runs (98 to 103 atoms): 179 to 377 s each on 16 vCPUs (AMD EPYC, Intel Xeon).", "r²SCAN response to a field in VASP, 4 runs (98 to 103 atoms): 881 to 1,538 s each on 16 vCPUs (AMD EPYC).", "r²SCAN+rVV10 force constants in VASP, 4 runs (98 to 103 atoms): 222 to 650 s each on 16 vCPUs (AMD EPYC, Intel Xeon).", "r²SCAN+rVV10 elastic constants in VASP, 6 runs (98 to 103 atoms): 608 to 853 s each on 16 vCPUs (AMD EPYC, Intel Xeon).", "HSE06 levels in VASP, 4 runs (98 to 103 atoms): 86 to 134 s each on 16 vCPUs (AMD EPYC, Intel Xeon).", "r²SCAN optical spectrum in VASP, 4 runs (98 to 103 atoms): 488 to 581 s each on 16 vCPUs (AMD EPYC, Intel Xeon)."]}